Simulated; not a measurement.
{"material": "ScSe", "space_group": "Fm-3m (225)", "method": "Plane-wave PAW DFT in our DFT code, on a perfect, fully ordered crystal, which may really be disordered, or stable only at another pressure or temperature. The main method, r²SCAN, relaxed it at 0 K within its space group, and searched its primitive cell for a lower electronic or magnetic state. Its Fermi surface is in r²SCAN, PBEsol, LAK (the meta-GGA of Lebeda, Aschebrock and Kümmel), HSE06 and r²SCAN with spin–orbit coupling, all from that structure and any moments, with no further search. Spin–orbit coupling is left out unless it's named. The interpolated bands were cut into sheets at a row of energies, for a thermal mean at 295 K, and Chambers's formula was summed over the electrons' semiclassical orbits on them, without magnetic breakdown. Except in any section on phonons, the scattering isn't calculated. Every state is assumed to have either the same mean free path λ or the same relaxation time, whose size then cancels from the weak-field Hall coefficient.", "definitions": "The Hall tensor R is that of E = (R B) × J, and is negative for electrons. Its mean is a third of its trace. The Hall density is 1/|eR|, from that mean, and counts the carriers only for a single round pocket. ρλ is the resistivity times an equal path, and its mean is that of the mean conductivity. The Hall mobility is the size of the mean R over the mean resistivity, so in an anisotropic metal it mixes directions. It's left out where the anisotropy is extreme, or puts it above the mobility for every choice of axes. The ballistic conductance is per area of the named plane. x lies along a, y in the plane of a and b, and z at right angles to both.", "tests": "Our tests, as shares of a Hall tensor's largest component (or of 0.5e-10 m³/C, if that is more), for assumed scattering: in the main method, finer meshes and sheets moved about 4,000 metals' tensors at 0 K by a median 0.3%, about one in 100 by over 10%, and the worst by 56%. Our own sum over the triangles stands in for the orbits where the usual sheets failed, where ρλ differs over tenfold between directions, or where the tensors at 0 and 295 K lie very far apart. In PBEsol, VASP with BoltzTraP2 repeated 131 cells of up to 8 atoms within a median 2.5% for equal paths and 5% for equal times, though a tenth were over about 20% off, and the worst 73%. The finer settings moved the mean transverse magnetoresistance at 100 T nm by a median 0.3% of itself and up to 20%, where it's over 0.001%. HSE06's k-mesh is twice as coarse as the others', and neither it nor the phonons' meshes were tested.", "lab_check": "Our Hall coefficients missed their lab check, which was fixed beforehand for equal paths. In 15 nonmagnetic compounds at room temperature, two of them silicides and none an aluminide, the main method's differed from the measured ones by a median 59%, with one sign wrong, and 5 of 14 elements' signs were wrong too. For equal times the compounds' differed by 57%, with no sign wrong. With the phonons' own scattering they differed by 39%, with no sign wrong, in the 14 that gave a value. Most of the measurements are of films or were read off figures, and three doubtful ones were left out. Other studies of three of our worst misses, which we looked for only afterwards, differ from those used by up to tenfold and lie nearer to ours, so these figures may overstate our errors up to twofold.", "series": ["Crystals in Fm-3m with 1 Se and 1 X in the primitive cell: Hall coefficients", "Crystals in Fm-3m with 1 Sc and 1 X in the primitive cell: Hall coefficients"], "doubts": ["Some of these results are doubtful; see the notes after them."], "with_the_phonons'_scattering": {"method": "The linearised Boltzmann equation was solved at 295 K, at each functional's own 0 K lattice and without spin–orbit coupling, with harmonic phonons and their couplings from density-functional perturbation theory. It leaves out thermal expansion, anharmonicity, defects and all other scattering. The mean free path is ρλ over the resistivity, averaged over three axes.", "doubts": ["Some of these results are doubtful; see the notes after them."], "by_method": {"r²SCAN": {"Hall_coefficient_1e-10_m3_C": -1.17, "resistivity_uohm_cm": 68.6, "mean_free_path_nm": 1.39, "Hall_mobility_cm2_V_s": 1.7, "cell_lengths_A": [5.461, 5.461, 5.461]}, "PBEsol": {"Hall_coefficient_1e-10_m3_C": -1.78, "resistivity_uohm_cm": 43.1, "mean_free_path_nm": 2.17, "Hall_mobility_cm2_V_s": 4.1, "cell_lengths_A": [5.396, 5.396, 5.396]}}, "no_result": {"RPBE": "Its harmonic phonons have imaginary modes, of up to 5.2i meV, beside which the scattering has no converged value."}, "the_resistivity's_lab_check": "This method missed its lab check. At room temperature the main method differed from the measured phonon-limited resistivities of 10 compounds by a factor of 1.6 on average (7 too low). Studies of one compound can differ by 70%. It differed from 16 less certain values, most of which include defects' resistance, by a factor of 1.9 on average (15 too low).", "notes_on_the_results": {"doubts": ["In r²SCAN its mean free path is only a few atomic spacings, where the Boltzmann equation is unreliable.", "In r²SCAN the program warned that its phonons hadn't converged with their meshes."]}}, "Hall_coefficient_at_295_K_for_assumed_scattering_1e-10_m3_C": {"r²SCAN": {"equal_mean_free_paths": -2.0, "equal_relaxation_times": -2.0}, "PBEsol": {"equal_mean_free_paths": -2.03, "equal_relaxation_times": -2.0}, "LAK": {"equal_mean_free_paths": -1.98, "equal_relaxation_times": -2.0}, "HSE06": {"equal_mean_free_paths": -2.03, "equal_relaxation_times": -2.0}, "r²SCAN with spin–orbit coupling": {"equal_mean_free_paths": -1.99, "equal_relaxation_times": -2.0}}, "its_mean_for_equal_paths": {"sign": "All 5 methods with a value have it negative, though they share that assumption.", "range_across_methods_1e-10_m3_C": 0.05, "as_percent_of_their_mean_size": 2.5}, "from_that_mean": {"r²SCAN": {"sign": "as of electrons", "Hall_density_1e22_per_cm3": 3.12, "Hall_density_per_atom": 0.635, "Hall_mobility_for_each_nm_of_path_cm2_V_s": 2.09}, "PBEsol": {"sign": "as of electrons", "Hall_density_1e22_per_cm3": 3.07, "Hall_density_per_atom": 0.626, "Hall_mobility_for_each_nm_of_path_cm2_V_s": 2.13}, "LAK": {"sign": "as of electrons", "Hall_density_1e22_per_cm3": 3.15, "Hall_density_per_atom": 0.642, "Hall_mobility_for_each_nm_of_path_cm2_V_s": 2.06}, "HSE06": {"sign": "as of electrons", "Hall_density_1e22_per_cm3": 3.07, "Hall_density_per_atom": 0.625, "Hall_mobility_for_each_nm_of_path_cm2_V_s": 2.13}, "r²SCAN with spin–orbit coupling": {"sign": "as of electrons", "Hall_density_1e22_per_cm3": 3.14, "Hall_density_per_atom": 0.638, "Hall_mobility_for_each_nm_of_path_cm2_V_s": 2.08}}, "by_band_in_r²SCAN_for_equal_paths": {"about": "The bands near the Fermi level, upwards in energy, but for those with next to no part. Two that a screw axis sticks together on a face of the zone count as one.", "bands": [{"percent_of_the_conductivity": 88.9, "part_of_the_mean_Hall_coefficient_1e-10_m3_C": -1.28}, {"percent_of_the_conductivity": 6.9, "part_of_the_mean_Hall_coefficient_1e-10_m3_C": -0.409}, {"percent_of_the_conductivity": 4.2, "part_of_the_mean_Hall_coefficient_1e-10_m3_C": -0.306}]}, "magnetoresistance": {"about": "The rise of the resistivity in a field, in % and to no finer than 0.001, for equal paths. It depends only on the field times the path. A mean is over fields and currents along x, y and z. These values have no lab check.", "transverse_mean": {"r²SCAN": {"100 T nm": 0.72, "1000 T nm": 12.0}, "PBEsol": {"100 T nm": 0.74, "1000 T nm": 13.0}, "LAK": {"100 T nm": 0.68, "1000 T nm": 12.0}, "HSE06": {"100 T nm": 0.74, "1000 T nm": 12.0}, "r²SCAN with spin–orbit coupling": {"100 T nm": 0.67, "1000 T nm": 12.0}}, "longitudinal_mean": {"r²SCAN": {"100 T nm": 0.48, "1000 T nm": 3.6}, "PBEsol": {"100 T nm": 0.49, "1000 T nm": 3.6}, "LAK": {"100 T nm": 0.43, "1000 T nm": 3.4}, "HSE06": {"100 T nm": 0.46, "1000 T nm": 3.6}, "r²SCAN with spin–orbit coupling": {"100 T nm": 0.4, "1000 T nm": 3.3}}}, "Fermi_surface": {"r²SCAN": {"rho_lambda_1e-16_ohm_m2": 9.57, "mean_speed_1e5_m_s": 7.05, "ballistic_conductance_1e15_S_m2": {"(001)": 0.712, "(110)": 0.793, "(111)": 0.831}}, "PBEsol": {"rho_lambda_1e-16_ohm_m2": 9.55, "mean_speed_1e5_m_s": 6.82, "ballistic_conductance_1e15_S_m2": {"(001)": 0.707, "(110)": 0.795, "(111)": 0.836}}, "LAK": {"rho_lambda_1e-16_ohm_m2": 9.59, "mean_speed_1e5_m_s": 7.11, "ballistic_conductance_1e15_S_m2": {"(001)": 0.713, "(110)": 0.791, "(111)": 0.828}}, "HSE06": {"rho_lambda_1e-16_ohm_m2": 9.52, "mean_speed_1e5_m_s": 8.47, "ballistic_conductance_1e15_S_m2": {"(001)": 0.718, "(110)": 0.799, "(111)": 0.835}}, "r²SCAN with spin–orbit coupling": {"rho_lambda_1e-16_ohm_m2": 9.59, "mean_speed_1e5_m_s": 7.04, "ballistic_conductance_1e15_S_m2": {"(001)": 0.709, "(110)": 0.791, "(111)": 0.83}}}, "at_0_K": {"Hall_coefficient_1e-10_m3_C": {"r²SCAN": {"equal_mean_free_paths": -2.0, "equal_relaxation_times": -1.99}}, "largest_change_of_a_component_with_finer_meshes_and_sheets_in_r²SCAN": {"equal_mean_free_paths": {"1e-10_m3_C": 0.003, "percent_of_the_largest_component": 0.2}, "equal_relaxation_times": {"1e-10_m3_C": 0.002, "percent_of_the_largest_component": 0.1}}}, "copper_calculated_likewise": {"Hall_coefficient_at_295_K_1e-10_m3_C": {"with_the_phonons'_scattering": {"r²SCAN": -0.399, "PBEsol": -0.389, "RPBE": -0.477}, "equal_mean_free_paths": {"r²SCAN": -0.357, "PBEsol": -0.358, "LAK": -0.35, "HSE06": -0.375}, "equal_relaxation_times": {"r²SCAN": -0.452, "PBEsol": -0.453, "LAK": -0.444, "HSE06": -0.472}}, "transverse_magnetoresistance_at_100_T_nm_percent": {"r²SCAN": 0.027, "PBEsol": 0.027, "LAK": 0.027, "HSE06": 0.028}}, "structure_in_r²SCAN": {"conventional_cell": {"lengths_A": [5.4607, 5.4607, 5.4607], "angles_deg": [90.0, 90.0, 90.0]}, "primitive_vectors_A": [[0.0, 2.7304, 2.7304], [2.7304, 0.0, 2.7304], [2.7304, 2.7304, 0.0]], "fractional_sites": [["Sc", 0.0, 0.0, 0.0], ["Se", 0.5, 0.5, 0.5]]}, "notes_on_the_results": {"doubts": ["Its lattice has imaginary harmonic phonons at 295 K in RPBE, of up to 5.2i meV. Whether the real crystal keeps this structure wasn't calculated."]}, "run_times": ["r²SCAN relaxation of the crystal, with a search for lower electronic states, in our DFT code (2 atoms): 13 s on 32 vCPUs (AMD EPYC).", "r²SCAN Fermi sheets at 295 K, with their orbits in a magnetic field, in our DFT code (2 atoms): 269 s on 16 vCPUs (Intel Xeon).", "r²SCAN Fermi sheets at 0 K, with their orbits in a magnetic field, in our DFT code, 2 runs (2 atoms): 6 to 32 s each on 16 vCPUs (AMD EPYC, Intel Xeon).", "PBEsol Fermi sheets at 295 K, with their orbits in a magnetic field, in our DFT code (2 atoms): 150 s on 16 vCPUs (Intel Xeon).", "LAK Fermi sheets at 295 K, with their orbits in a magnetic field, in our DFT code (2 atoms): 150 s on 16 vCPUs (Intel Xeon).", "HSE06 Fermi sheets at 295 K, with their orbits in a magnetic field, in our DFT code (2 atoms): 157 s on 16 vCPUs (Intel Xeon).", "r²SCAN with spin–orbit coupling Fermi sheets at 295 K, with their orbits in a magnetic field, in our DFT code (2 atoms): 160 s on 16 vCPUs (Intel Xeon).", "r²SCAN phonons and their Hall coefficient, in our DFT code (2 atoms): 675 s on 32 vCPUs (AMD EPYC 9755).", "PBEsol relaxation of the crystal, with a search for lower electronic states, in our DFT code (2 atoms): 18 s on 32 vCPUs (Intel Xeon).", "PBEsol phonons and their Hall coefficient, in our DFT code (2 atoms): 154 s on 32 vCPUs (AMD EPYC).", "RPBE relaxation of the crystal, with a search for lower electronic states, in our DFT code (2 atoms): 18 s on 32 vCPUs (Intel Xeon).", "RPBE phonons and their Hall coefficient, in our DFT code (2 atoms): 153 s on 32 vCPUs (AMD EPYC 9755)."]}